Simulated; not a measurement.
{"formula": "RbUBr4", "space_group": "C2/c", "property": "refractive index and optical absorption", "method": {"name": "r²SCAN+U by independent particles, moved to HSE06's gap, without excitons, local fields, phonons or spin–orbit coupling", "program": "dft", "known_error": "We have no test on magnets, and in our tests on 54 other crystals with direct gaps over 1.2 eV, it missed the refractive index measured below the gap by 3% on average."}, "notes": ["Spin–orbit coupling, which is left out, splits a partly filled f shell, and may change the gap and this spectrum markedly.", "The onsets share the error of HSE06's gap. We have no test on such magnets, and in our tests on four magnetic dioxides of actinides HSE06 missed the measured gap by 0.3 eV on average.", "Coordinates of k are in the reciprocal axes of the conventional cell.", "The remaining notes are on the crystal's structure and ground state.", "The ground state's moments on uranium are the spins alone, without the orbital moments that spin–orbit coupling brings. The real moments on uranium, and their order, may be quite different, or they may vanish.", "The ground state's two gaps alone don't show whether spin–orbit coupling has inverted the bands.", "In our tests on UO₂, CeO₂ and CeF₃, the gap in r²SCAN+U was about 1 to 3 eV too narrow (against the measured gaps in Chen and Kaltsoyannis, J. Phys. Chem. C 126, 11426, 2022; Lukens et al., Chemical Science, 2023; and Itoh et al., Journal of Luminescence, 2009).", "r²SCAN+U can choose the wrong magnetic order, or give one to a crystal that really has none."], "caution": "Some of these results are doubtful; see the notes after them.", "structure": {"cell": {"a": 8.743, "b": 14.674, "c": 7.111, "beta": 103.76}, "sites": [["Rb", "4e", 0, 0.1413, 0.25], ["U", "4e", 0, 0.4987, 0.25], ["Br", "8f", 0.0927, 0.3415, 0.5299], ["Br", "8f", 0.2236, 0.0556, 0.9216]], "relaxed_in": "r²SCAN+U (U = 1 eV on uranium)", "starting_structure": "a calculated one from the Alexandria database"}, "values": {"refractive_index_at_long_wavelengths": 2.87, "electronic_permittivity": 10.3, "refractive_index_at_589_nm": 1.63, "refractive_index_at_589_nm_by_polarisation": {"along c": 1.05, "perpendicular to the bc plane": 1.91, "along b": 1.94}, "birefringence_at_long_wavelengths": 3.059, "birefringence_at_589_nm": 0.883, "abbe_number": null, "onset_of_direct_absorption_at_1_per_μm_eV": 0.6, "onset_above_band_gap_eV": 0.0, "onset_of_direct_absorption_at_10_per_μm_eV": 0.61, "direct_absorption_at_589_nm_per_μm": 1.1, "efficiency_of_an_ideal_solar_cell_0.5_μm_thick_by_direct_absorption_percent": 17.6}, "ground_state": {"method": "r²SCAN+U", "program": "dft", "energy_above_hull_meV_per_atom": 71, "magnetic_order": "ferromagnetic", "kind_of_order_is_decided_in_this_method": false}, "notes_on_the_results": {"notes": ["Every transition is moved up by 0.43 eV, which makes the least direct gap 0.60 eV, as in HSE06. That is also its band gap.", "The transition across r²SCAN+U's least direct gap, at a point near k = (0.59, 0, −0.01), is allowed: its Kane energy 2|p|²/m is 1.20 eV, as a mean over polarisations.", "Some polarisation reaches 1 per μm at 0.60 eV, and at 2.39 eV all of them do, a spread of 1.79 eV. The first polarisation lies along c and the last along b, 90° apart. In between, the strongest absorption falls back to 1.9 per μm, at 2.38 eV.", "Up to 8 eV, the mean ε₂, smoothed by 0.1 eV, has peaks of 23 at 0.7 eV, 0.88 at 4.2 eV, 1.5 at 5.1 eV and 5.2 at 7.7 eV.", "Light of 589 nm lies above the direct gap, so the index there is the real part of a complex one, which we haven't tested and which can change fast with the wavelength. The mean index rises by 0.2950 from 656 to 486 nm, for an Abbe number of 2.2, which doesn't count, since the crystal absorbs at or near those wavelengths.", "The mean indices, the absorption, its onsets and the efficiency are from n and k averaged over the three principal polarisations, whose permittivities are the eigenvalues of the complex tensor. The electronic permittivity is the mean of those eigenvalues in the static limit, and so needn't be the mean index squared. At 589 nm the three polarisations have indices of 1.05, 1.91 and 1.94, and coefficients 4πk/λ of 3.0, 0.11 and 0.02 per μm. The onsets that are given for single polarisations are for linear ones, which needn't be these. Where the polarisations differ much, a real film or powder can be far from their mean, depending on its grains' size and orientation.", "Sunlight (AM1.5G) offers 62.2 mA/cm² above the band gap of 0.60 eV, of which a film 500 nm thick on a mirror, with no reflection at its front, absorbs 58.1. With only the radiative loss of a perfect absorber with that gap, a film's efficiency would be 17.6%. That is as uncertain as the absorption near the edge.", "The shift exceeds the gap that it corrects, so the strength of the absorption near the edge is uncertain. Where that absorption is strong, the index is uncertain too, even at long wavelengths. In a magnet one shift for all transitions is crude, and those within an ion's own shell, which colour many such crystals, are missing. With uranium, spin–orbit coupling could lower the edge by anything from almost nothing to about 1.2 eV, and no value from this spectrum is corrected for that. If p, d or f levels of uranium form a band edge, spin–orbit coupling mixes them, which can shrink the spread between polarisations. r²SCAN+U misplaces the f levels of uranium, so the transitions from or to them are unreliable.", "The remaining notes are on the crystal's structure and ground state.", "The magnetic order is undecided, since the lowest states are too close to rank with confidence."]}, "run_times": {"this_property": ["HSE06 single point with band energies, 2 runs (12 atoms, 3×3×3 k-mesh, spin-polarised): 13 min (bands at 9 k-points) and 14 min (bands at 8 k-points) on 16 vCPUs (Intel Xeon).", "HSE06 single point with band energies (12 atoms, 3×3×3 k-mesh, bands at 8 k-points, spin-polarised): 12 min on 32 vCPUs (Intel Xeon).", "PBEsol+U single point, 3 runs (12 atoms, 6 k-points, spin-polarised): 17 s to 2.4 min each on 4 vCPUs (Intel Xeon), summing to 3.5 min.", "PBEsol+U search for the lowest filling of the orbitals (12 atoms, 6 k-points, spin-polarised, light settings): 2.2 min on 4 vCPUs (Intel Xeon).", "r²SCAN+U single point with independent-particle optics, 2 runs (12 atoms, 144 k-points, spin-polarised): 2.1 min (1 k-point for the optics, 41 empty bands) and 98 min (99 empty bands, k·p interpolation between the k-points) on 16 vCPUs (Intel Xeon).", "Together these used 41 vCPU-hours."]}}